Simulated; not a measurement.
{"stack_from_the_bottom_up": "Ir(111) | Al3Sc(111)", "subject": "The electrical resistance and the adhesion of a clean, sharp join of two conductors, as at the floor of a via in a chip's wiring.", "series": ["Sharp joins with Ir(111) (what changes is the other conductor, and with it the match of the lattices)", "Sharp joins with Al3Sc(111) (what changes is the other conductor, and with it the match of the lattices)"], "method": {"structure": "Plane-wave PAW r²SCAN in our DFT code, at 0 K, with a smooth cutoff centred on 570 eV and no spin–orbit coupling. The slab has 125 atoms and 85 Å², with vacuum beyond it and a dipole correction. Its crystals share one plane lattice, at which each bulk was relaxed along the normal. Each lead's outer planes keep that bulk's spacing, and the upper ones move as one block. The rest was relaxed with 12 k-points in the plane and 0.2 eV of Gaussian smearing, without spin.", "search": "The learned potentials PET-MAD-XS and PET-MAD proposed forms, in 360 relaxations and short anneals. Those varied each crystal's translation and twin, and the number of each lead's atoms at its face (by whole formula units), which come from or go to its bulk. 2 of 2 independent searches ended within 0.01 J/m² of PET-MAD's lowest. r²SCAN relaxed 3 forms, and the lowest that kept both leads' crystals whole is given. The faces, their terminations and orientation, and the repeat were chosen, and not searched. The interfaces were kept sharp, so mixing and reaction weren't tried.", "resistance": "Landauer transmission at zero bias between two semi-infinite perfect crystals, from plane-wave PAW DFT in our DFT code, in r²SCAN, PBEsol, LAK (the meta-GGA of Lebeda, Aschebrock and Kümmel) and PBEsol+SOC (with spin–orbit coupling), all on one structure. The junction's potential comes from a slab of 238 atoms, with about 15 Å or more of each crystal, k-points that span 38 Å or more, a Gaussian smearing of 0.1 eV and no search for lower electronic states. Each crystal's potential comes from a bulk run of its own. The plane waves fade out smoothly around 570 eV in r²SCAN, 330 eV in PBEsol, 570 eV in LAK and 330 eV in PBEsol+SOC. The conductance per area, G, is averaged over the electrons' energies at 300 K, with the atoms at rest, and is summed over 74 inequivalent k-points in r²SCAN, on a fixed mesh of 12×12. With G₁ and G₂ the perfect crystals' ballistic conductances, the specific resistance is 1/G − (1/G₁ + 1/G₂)/2, a formula that takes the arriving electrons' directions to be randomised. 1 fΩ m² is 10⁻¹⁵ Ω m².", "adhesion": "The work of adhesion parts two materials. A bare lead is left with a perfect, pure face, for which any atoms come from or go to its bulk. Each half keeps the stack's plane lattice, and was shaken and relaxed by r²SCAN, with no search for reconstructions. The energies are single points with 22 k-points and 0.15 eV of smearing, extrapolated to none, each with a search for lower electronic states, which tries other magnetic orders in r²SCAN only. PBEsol and RPBE use r²SCAN's structures, scaled evenly to their own mean volume of the two leads."}, "checks_and_errors": {"resistance": "This method missed its lab check. On sharp joins of 27 pairs of elemental metals, the main method differed from the resistances measured in cold, mostly sputtered multilayers by a factor of 1.8 on average, with 16 too high, and several off by over threefold. A magnet counted by a quarter of the sum of its two spins' resistances. Without the 4 pairs that mix most in those samples the mean factor was 1.6. Where two pairs' measurements differ by over 75%, it ordered them rightly 83% of the time. Through a layer of h-BN it was many orders of magnitude under the one measurement, whose transferred sheet may not have been in clean contact. We found no usable measurement for a conducting liner, a residue or a compound's join. As a second code, SIESTA with TBtrans repeated 88 of our smaller junctions in PBEsol, on the same structures and by the same formula. Of those, 53 had a liner or residue, and 81 were drawn at random. It gave no result on 2 more. It hadn't finished 2 more. Our DFT code's whole resistance differed from SIESTA's by a median 1.9%, and by at most 17%.", "adhesion": "Works of adhesion missed our lab check, on 12 similar pairs, nearly all with Cu. Clean cells at 0 K differed from the measurements, most of which were made hot, by 99% of their size on average (10 too high).", "our_tests_of_these_stacks": "In 12 stacks, longer leads with refined k-points moved the resistance by under 4%, but by 9% through graphene. In eight, denser k-points moved the work by under 1%. Relaxing 4 Å more of each lead moved the work by up to 3%, and the resistance by up to 4% in six joins and by 5, 9 and 21% through three crystalline films. In 12 joins drawn at random, a search of twice the effort from another seed found a form over 0.01 J/m² lower once, by 0.02 J/m². Another orientation can change both values far more. ", "limits": "A real join is often rough, mixed or contaminated. A small repeat has no widely spaced misfit dislocations, and fixes the crystals' orientation and strain."}, "layers_in_r²SCAN": {"lower Ir": {"crystal": "fcc", "surface_cells": 13, "principal_strains_in_the_plane_percent": [1.1, 1.1], "strain_along_the_normal_percent": -0.5}, "upper Al3Sc": {"crystal": "L12", "surface_cells": 3, "principal_strains_in_the_plane_percent": [-1.0, -1.0], "strain_along_the_normal_percent": 0.4, "least_angle_between_its_closest_rows_and_those_of_the_crystal_below_deg": 16}, "atoms_added_to_the_lower_and_the_upper_lead's_perfect_face": [0, 0]}, "resistance": {"by_method": {"r²SCAN": {"specific_resistance_fOhm_m2": 1.53, "conductance_per_fOhm_m2": 0.3679, "perfect_crystal's_ballistic_conductance_per_fOhm_m2": {"lower Ir": 1.85, "upper Al3Sc": 0.545}, "percent_of_channels_reflected": {"lower Ir": 80.1, "upper Al3Sc": 32.5}, "percent_that_must_reflect_for_want_of_a_channel_at_the_same_wavevector_of_this_cell": {"lower Ir": 71.0, "upper Al3Sc": 0.0}, "change_in_the_resistance_on_every_other_k_point_percent": -0.6}, "PBEsol": {"specific_resistance_fOhm_m2": 1.5, "conductance_per_fOhm_m2": 0.3735, "perfect_crystal's_ballistic_conductance_per_fOhm_m2": {"lower Ir": 1.88, "upper Al3Sc": 0.546}, "percent_of_channels_reflected": {"lower Ir": 80.1, "upper Al3Sc": 31.7}, "percent_that_must_reflect_for_want_of_a_channel_at_the_same_wavevector_of_this_cell": {"lower Ir": 71.0, "upper Al3Sc": 0.0}, "change_in_the_resistance_on_every_other_k_point_percent": -0.7}, "LAK": {"specific_resistance_fOhm_m2": 1.57, "conductance_per_fOhm_m2": 0.3629, "perfect_crystal's_ballistic_conductance_per_fOhm_m2": {"lower Ir": 1.82, "upper Al3Sc": 0.546}, "percent_of_channels_reflected": {"lower Ir": 80.1, "upper Al3Sc": 33.6}, "percent_that_must_reflect_for_want_of_a_channel_at_the_same_wavevector_of_this_cell": {"lower Ir": 70.0, "upper Al3Sc": 1.0}, "change_in_the_resistance_on_every_other_k_point_percent": -0.4}, "PBEsol+SOC": {"specific_resistance_fOhm_m2": 1.51, "conductance_per_fOhm_m2": 0.3692, "perfect_crystal's_ballistic_conductance_per_fOhm_m2": {"lower Ir": 1.78, "upper Al3Sc": 0.546}, "percent_of_channels_reflected": {"lower Ir": 79.2, "upper Al3Sc": 32.4}, "percent_that_must_reflect_for_want_of_a_channel_at_the_same_wavevector_of_this_cell": {"lower Ir": 69.0, "upper Al3Sc": 0.0}, "change_in_the_resistance_on_every_other_k_point_percent": 0.4}}, "range_across_methods_as_percent_of_their_mean": 4.6, "what_it_adds_to_a_via_of_10_by_10_nm_in_r²SCAN_ohm": 15.3, "specific_resistance_if_the_join_scattered_every_electron_at_random_from_r²SCAN's_leads_fOhm_m2": 1.19}, "adhesion": {"lower Ir | upper Al3Sc": {"work_of_adhesion_J_m2": {"r²SCAN": 4.26, "PBEsol": 4.39, "RPBE": 3.57}, "work_functions_of_the_parted_faces_in_r²SCAN_eV": {"lower half": 5.54, "upper half": 4.32}}}, "with_copper_for_comparison": {"Cu(111) | Ir(111)": {"specific_resistance_fOhm_m2": {"r²SCAN": 0.486, "PBEsol": 0.488, "LAK": 0.503, "PBEsol+SOC": 0.496}, "work_of_adhesion_J_m2": {"r²SCAN": 3.39, "PBEsol": 3.57, "RPBE": 2.62}}, "Cu(111) | Al3Sc(111)": {"specific_resistance_fOhm_m2": {"r²SCAN": 1.59, "PBEsol": 1.6, "LAK": 1.6}, "work_of_adhesion_J_m2": {"r²SCAN": 2.57, "PBEsol": 2.73, "RPBE": 1.98}}}, "bonds_and_charges_in_r²SCAN": {"lower Ir | upper Al3Sc": {"spacing_of_the_two_first_layers_A": 2.18, "their_ranges_of_heights_A": [0.15, 0.21], "pairs_of_the_two_materials": {"Ir-Al": {"shortest_A": 2.42, "within_3.14_A": {"per_nm2": 28.2, "mean_A": 2.65}}, "Ir-Sc": {"shortest_A": 2.55, "within_3.43_A": {"per_nm2": 14.1, "mean_A": 2.99}}}, "atoms_at_the_interface": {"lower Ir": {"Ir": {"atoms": 13, "mean_bader_charge_e": -0.81}}, "upper Al3Sc": {"Sc": {"atoms": 3, "mean_bader_charge_e": 1.36}, "Al": {"atoms": 9, "mean_bader_charge_e": 0.72}}}}, "the leads' deeper relaxed planes": {"lower Ir": {"Ir": {"atoms": 26, "mean_bader_charge_e": 0.01}}, "upper Al3Sc": {"Sc": {"atoms": 6, "mean_bader_charge_e": 1.27}, "Al": {"atoms": 18, "mean_bader_charge_e": -0.44}}}, "net_bader_charge_e_per_nm2": {"lower Ir": -12.3, "upper Al3Sc": 12.3}}, "structure": {"about": "The relaxed slab. Its first 26 atoms and its next 24 are perfect crystal, which the lower and the upper lead continue.", "cell_A": [[9.9065, 0.0, 0.0], [-4.9532, 8.5792, 0.0], [0.0, 0.0, 34.0]], "atoms_A": [["Ir", 5.334, 4.4, 8.708], ["Ir", 4.572, 7.039, 8.708], ["Ir", 8.763, 1.1, 8.708], ["Ir", -1.905, 3.74, 8.708], ["Ir", -2.667, 6.379, 8.708], ["Ir", 1.524, 0.44, 8.708], ["Ir", 0.762, 3.08, 8.708], ["Ir", 0.0, 5.72, 8.708], ["Ir", -0.762, 8.359, 8.708], ["Ir", 3.429, 2.42, 8.708], ["Ir", 2.667, 5.06, 8.708], ["Ir", 1.905, 7.699, 8.708], ["Ir", 6.096, 1.76, 8.708], ["Ir", 4.191, 5.5, 6.5], ["Ir", 3.429, 8.139, 6.5], ["Ir", 7.62, 2.2, 6.5], ["Ir", 6.858, 4.84, 6.5], ["Ir", -3.81, 7.479, 6.5], ["Ir", 0.381, 1.54, 6.5], ["Ir", -0.381, 4.18, 6.5], ["Ir", -1.143, 6.819, 6.5], ["Ir", 3.048, 0.88, 6.5], ["Ir", 2.286, 3.52, 6.5], ["Ir", 1.524, 6.159, 6.5], ["Ir", 5.715, 0.22, 6.5], ["Ir", 4.953, 2.86, 6.5], ["Sc", 8.125, 0.452, 24.677], ["Sc", -1.781, 6.172, 24.677], ["Sc", 3.172, 3.312, 24.677], ["Al", 3.172, 6.172, 24.677], ["Al", -1.781, 3.312, 24.677], ["Al", 3.172, 0.452, 24.677], ["Al", 0.696, 7.602, 24.677], ["Al", 5.649, 4.742, 24.677], ["Al", 0.696, 1.882, 24.677], ["Al", -4.258, 7.602, 24.677], ["Al", 0.696, 4.742, 24.677], ["Al", 5.649, 1.882, 24.677], ["Sc", 4.823, 0.452, 27.046], ["Sc", 4.823, 6.172, 27.046], ["Sc", -0.13, 3.312, 27.046], ["Al", -0.13, 6.172, 27.046], ["Al", 4.823, 3.312, 27.046], ["Al", -0.13, 0.452, 27.046], ["Al", -2.607, 7.602, 27.046], ["Al", 2.347, 4.742, 27.046], ["Al", 7.3, 1.882, 27.046], ["Al", 2.347, 7.602, 27.046], ["Al", -2.607, 4.742, 27.046], ["Al", 2.347, 1.882, 27.046], ["Ir", 8.803, 1.212, 15.333], ["Ir", -1.912, 3.81, 15.284], ["Ir", -2.784, 6.359, 15.336], ["Ir", 1.524, 0.442, 15.428], ["Ir", 0.816, 3.112, 15.322], ["Ir", -0.004, 5.74, 15.34], ["Ir", -0.764, 8.299, 15.323], ["Ir", 3.507, 2.331, 15.336], ["Ir", 2.654, 5.05, 15.343], ["Ir", 1.923, 7.695, 15.345], ["Ir", 6.162, 1.733, 15.281], ["Ir", 5.278, 4.357, 15.283], ["Ir", 4.52, 7.071, 15.322], ["Ir", 7.645, 2.218, 13.095], ["Ir", 6.831, 4.852, 13.095], ["Ir", -3.828, 7.504, 13.093], ["Ir", 0.411, 1.545, 13.092], ["Ir", -0.37, 4.192, 13.113], ["Ir", -1.177, 6.811, 13.099], ["Ir", 3.037, 0.852, 13.093], ["Ir", 2.31, 3.496, 13.098], ["Ir", 1.524, 6.16, 13.082], ["Ir", 5.72, 0.205, 13.114], ["Ir", 4.955, 2.83, 13.094], ["Ir", 4.175, 5.503, 13.113], ["Ir", 3.439, 8.172, 13.099], ["Ir", 6.476, 3.299, 10.892], ["Ir", 5.704, 5.941, 10.893], ["Ir", -0.003, 0.008, 10.889], ["Ir", -0.755, 2.648, 10.893], ["Ir", -1.528, 5.279, 10.896], ["Ir", -2.294, 7.914, 10.889], ["Ir", 1.912, 1.977, 10.889], ["Ir", 1.147, 4.619, 10.895], ["Ir", 0.377, 7.256, 10.896], ["Ir", 4.575, 1.308, 10.892], ["Ir", 3.812, 3.958, 10.895], ["Ir", 3.046, 6.604, 10.896], ["Ir", 7.239, 0.663, 10.896], ["Sc", 7.996, 0.39, 17.614], ["Sc", -1.661, 6.094, 17.615], ["Sc", 3.179, 3.451, 17.612], ["Al", 3.263, 6.239, 17.411], ["Al", -1.81, 3.185, 17.622], ["Al", 3.153, 0.574, 17.413], ["Al", 0.592, 7.646, 17.414], ["Al", 5.775, 4.793, 17.61], ["Al", 0.596, 1.798, 17.413], ["Al", -4.142, 7.557, 17.415], ["Al", 0.702, 4.617, 17.411], ["Al", 5.545, 1.971, 17.607], ["Sc", 4.805, 0.435, 19.909], ["Sc", 4.812, 6.195, 19.908], ["Sc", -0.108, 3.307, 19.911], ["Al", -0.112, 6.168, 19.936], ["Al", 4.828, 3.332, 19.944], ["Al", -0.13, 0.448, 19.883], ["Al", -2.604, 7.604, 19.884], ["Al", 2.341, 4.76, 19.935], ["Al", 7.279, 1.877, 19.946], ["Al", 2.333, 7.591, 19.938], ["Al", -2.594, 4.728, 19.945], ["Al", 2.342, 1.884, 19.884], ["Sc", 1.521, 0.452, 22.256], ["Sc", 1.521, 6.172, 22.28], ["Sc", 6.474, 3.312, 22.288], ["Al", -3.432, 6.173, 22.3], ["Al", 1.525, 3.311, 22.298], ["Al", 6.468, 0.453, 22.313], ["Al", 3.996, 7.605, 22.298], ["Al", -0.954, 4.736, 22.313], ["Al", 3.996, 1.882, 22.301], ["Al", -0.959, 7.6, 22.298], ["Al", 4.0, 4.746, 22.312], ["Al", -0.956, 1.881, 22.301]]}, "run_times": ["r²SCAN relaxation of a bulk crystal, in our DFT code (1 atoms): 6 s on 8 vCPUs (AMD EPYC).", "r²SCAN relaxation of a bulk crystal, in our DFT code (4 atoms): 14 s on 16 vCPUs (AMD EPYC).", "r²SCAN relaxation of the bulk crystals on their common plane lattice, in our DFT code (4 atoms): 26 s on 16 vCPUs (AMD EPYC).", "search for the stack's forms with the learned potentials PET-MAD-XS and PET-MAD, 2 runs (125 atoms): 700 to 712 s each on 16 vCPUs (AMD EPYC).", "r²SCAN relaxation of the stack, in our DFT code, 3 runs (124 to 125 atoms): 590 to 2,368 s each on 16 vCPUs (AMD EPYC, Intel Xeon).", "r²SCAN single point of a strained bulk crystal, in our DFT code (1 atoms): 22 s on 16 vCPUs (Intel Xeon).", "r²SCAN single point, in our DFT code (125 atoms): 1,319 s on 32 vCPUs (Intel Xeon).", "r²SCAN relaxation of one of the parted halves, in our DFT code, 2 runs (60 to 65 atoms): 64 to 267 s each on 16 vCPUs (AMD EPYC, Intel Xeon).", "r²SCAN single point, in our DFT code, 2 runs (60 to 65 atoms): 616 to 1,555 s each on 16 vCPUs (AMD EPYC, Intel Xeon).", "PBEsol relaxation of a bulk crystal, in our DFT code (1 atoms): 5 s on 8 vCPUs (AMD EPYC).", "PBEsol relaxation of a bulk crystal, in our DFT code (4 atoms): 19 s on 16 vCPUs (AMD EPYC).", "PBEsol single point, in our DFT code, 2 runs (60 to 65 atoms): 538 to 600 s each on 16 vCPUs (AMD EPYC, Intel Xeon).", "RPBE relaxation of a bulk crystal, in our DFT code (1 atoms): 5 s on 8 vCPUs (AMD EPYC).", "RPBE relaxation of a bulk crystal, in our DFT code (4 atoms): 18 s on 16 vCPUs (AMD EPYC).", "RPBE single point, in our DFT code, 2 runs (60 to 65 atoms): 506 to 1,137 s each on 16 vCPUs (Intel Xeon).", "PBEsol single point, in our DFT code (125 atoms): 919 s on 32 vCPUs (Intel Xeon).", "RPBE single point, in our DFT code (125 atoms): 929 s on 32 vCPUs (Intel Xeon).", "r²SCAN transmission in our DFT code (238 atoms): 10,403 s on 32 vCPUs (Intel Xeon).", "PBEsol transmission in our DFT code (238 atoms): 2,213 s on 32 vCPUs (Intel Xeon).", "LAK transmission in our DFT code (238 atoms): 4,951 s on 32 vCPUs (AMD EPYC).", "PBEsol+SOC transmission in our DFT code (238 atoms): 597 s on one H100."]}